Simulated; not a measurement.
{"formula": "Sc3Rh4Cu", "space_group": "R-3m", "property": "surface energy and work function", "of": {"face": "(0 0 0 1)", "terminations": ["half a plane of Rh, with Sc at 0.92 Å beneath it as cut", "half a plane of Rh, with Sc at 1.04 Å beneath it as cut"]}, "method": {"name": "r²SCAN on a slab", "program": "dft", "known_error": "In our r²SCAN tests, work functions were 0.2 eV too low on average and up to 0.7 (37 faces of 16 crystals), and five elements' mean surface energies within 21% of measurement; compounds' are untested."}, "notes": ["The surface stress is rough: in our test on one face of a metal, it went from 0.8 to 1.9 N/m with the mesh and the thickness.", "The cut leaves half of one plane on each side, and a face that ends in a whole plane can have very different values.", "The cut breaks 32.3 Sc–Rh (2.67 to 2.89 Å), 17.6 Rh–Rh (3.10 to 3.16 Å), 17.6 Sc–Sc (3.23 Å) and 2.9 Rh–Cu (2.70 Å) bonds per nm², for the two new faces together.", "The slab's two sides differ, so its energy and stress are their means, and any pair of numbers is in the order of the terminations.", "The slab is bare and stoichiometric. A learned potential (PET-OMat) chose its cut and starting positions, from which r²SCAN relaxed it, with its middle held. A reconstruction may have been missed, and no other thickness was tried."], "values": {"mean_surface_energy_J_per_m2": 2.05, "work_function_eV": [3.69, 3.42], "mean_tensile_surface_stress_averaged_over_directions_N_per_m": 2.7, "outer_atoms_move_out_from_slab_middle_A": [{"Rh": -0.38}, {"Rh": -0.33}]}, "structure": {"cell": {"a": 4.437, "c": 21.723}, "sites": [["Sc", "3a", 0, 0, 0], ["Sc", "6c", 0, 0, 0.2427], ["Rh", "6c", 0, 0, 0.1231], ["Rh", "6c", 0, 0, 0.3758], ["Cu", "3b", 0, 0, 0.5]], "relaxed_in": "r²SCAN", "starting_structure": "a calculated one from the Alexandria database", "slab": {"atoms": 32, "thickness_A": 14.5, "surface_cell": {"a": 4.44, "b": 7.68, "gamma": 90.0}}}, "ground_state": {"method": "r²SCAN", "program": "dft", "energy_above_hull_meV_per_atom": 0, "magnetic_order": "none"}, "notes_on_the_results": {"notes": ["Another cut of this face gives 2.02 J/m², as the mean of its two sides.", "Another cut of this face gives 2.01 J/m²."]}, "run_times": {"this_property": ["The learned potential PET-OMat, first guess at the structure, which DFT may not use (8 atoms): 15 s on 4 vCPUs (AMD EPYC).", "The learned potential PET-OMat, screening and relaxations of candidate slabs, 3 runs (at most 112 atoms): from 37 s (1 face) to 2.2 min (14 faces) on 16 vCPUs, summing to 3.5 min.", "r²SCAN relaxation in a fixed cell, 6 runs (cell with vacuum): from 29 s (16 atoms, 81 k-points, 5 steps) to 2.5 min (32 atoms, 45 k-points, 5 steps) on 16 vCPUs, summing to 7.6 min.", "r²SCAN single point, 10 runs: from 26 s (16 atoms, 169 k-points, cell with vacuum) to 3.9 min (48 atoms, 56 k-points, cell with vacuum) on 16 vCPUs, summing to 15 min.", "r²SCAN single point (8 atoms, 1,521 k-points): 97 s on 4 vCPUs (Intel Xeon).", "Together these used 7.1 vCPU-hours.", "These runs were for 6 cuts of its faces together."]}}